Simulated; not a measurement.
{"step": "CH3CHCHC* → CH3CCHC* + H*", "face": "IrAl(110)", "about": "Part of a network of reactions for the thermal atomic layer deposition of IrAl on itself. The slab was cut from the crystal at rev-vdW-DF2's lattice (a = 3.006 Å), and is 6.5 Å thick, with its lowest 50% of atoms held and Al and Ir outermost. In rev-vdW-DF2 it had the lowest surface energy, by only 1 to 3%, of 8 endings of 5 low-index faces that aren't polar, each in its smallest cell, at chemical potentials midway between those of the film's equilibria with its two neighbouring solids. In rev-vdW-DF2's tests of this slab with Cl, CO and an adatom, a finer k-mesh than the energies' moved an energy of adsorption by up to 0.04 eV (2.2%), a wider cell (where the site was the same) by 0.02 eV (1.0%), and more held layers by 0.08 eV (4.1%), where the percentages are of those energies' mean size.", "method": "Plane-wave PAW DFT in our DFT code. rev-vdW-DF2 made the structures and vibrations, from starts that learned potentials proposed, and r²SCAN+rVV10, optB88-vdW and RPBE are single points on those structures. optB88-vdW is close kin to rev-vdW-DF2, so their agreement shows little, and RPBE has no dispersion, so it binds large fragments too weakly. A star marks what is adsorbed. Each fragment is alone in its cell on a clean face, where a film that grows is crowded and rough. Energies are electronic, with no zero-point energy unless they say so. The slab is Al32Ir32, with its lowest 32 atoms held, in a cell of 1.02 nm² by 22.5 Å, with a dipole correction. Its k-mesh is 2×2 shifted for structures and 3×3 for energies, which are extrapolated from a Gaussian smearing of 0.2 eV. Each energy had a search for lower electronic states. rev-vdW-DF2's also tested for a magnet, and the other methods have spin only where it found one. Wavenumbers are with the slab held still, so by the reduced mass the stretch of a bond to one of its atoms is too low, by up to about half where that atom is much the lighter. Reactants and products are each at their lowest found, and apart, from runs that aren't among those timed here. Atoms count as bonded within 1.22 times the sum of their covalent radii plus 0.1 Å, and hollows of different stacking aren't told apart.", "search": "The learned potential PET-MAD began 18 scans and 40 guesses with the bonds half made, and refined the lowest, which it also tried at 24 other places. Another learned potential climbed from 32 copies of the lowest tops. DFT tried 3 of the lowest paths, and a lower one may exist. Moves between sites and conformers are taken to be faster than the step. One calculator jumped between all these structures, which is the likely cause of any warning on its trajectory's energy.", "known_errors": ["Against 15 barriers of small molecules on Ru, Rh, Ir and NiAl, derived from measurements (three are those of functionals that match molecular beams, one of them RPBE), the mean absolute error was 0.41 eV (46% of the mean size) in rev-vdW-DF2, 0.50 (55%) in r²SCAN+rVV10, 0.35 (39%) in optB88-vdW and 0.16 (18%) in RPBE. On average rev-vdW-DF2 put the 7 from the gas 0.56 eV (77%) too low, the 5 splittings on the surface 0.29 eV (31%) too low and the 3 recombinations 0.28 eV (22%) too high. In rev-vdW-DF2, 29 differences between them of over 0.2 eV (0.87 on average) were 58% off, and 86% had the right sign. So rev-vdW-DF2 missed our pass mark (0.2 eV and 25%, with differences under 50% off and 85% right in sign). RPBE met it. Trends between faces are barely tested. No measured case had a halogen, a precursor or a large ligand, or was on Mo or a silicide.", "A random 162 steps were searched again on PET-MAD alone, about three times as hard and from another seed. In rev-vdW-DF2 its top was over 0.1 eV lower (about 14% of a typical barrier) in 24, and that much higher in 11. Only 10 of the lower ones were converged saddles that lead to the products, and those were at most 0.5 eV lower.", "As a test of the program alone, VASP made r²SCAN+rVV10 single points on the same structures for 1099 steps of smaller fragments without spin. Its barriers differed from our DFT code's by a mean 0.004 eV (0.6% of their mean size), and by at most 0.03."], "outcome": "The top is a saddle that was converged on DFT's forces, with a negative curvature along its mode. DFT relaxations from its two sides gave the structures before and after it. Those could stop at 0.05 eV/Å, so either may be a shelf and no true minimum.", "top_above_the_reactants_eV": {"rev-vdW-DF2": 0.98, "r²SCAN+rVV10": 0.99, "optB88-vdW": 1.01, "RPBE": 0.98, "range": "0.03 eV, 3% of their mean size (0.03 eV without RPBE)"}, "reaction_energy_eV": {"rev-vdW-DF2": 0.11, "r²SCAN+rVV10": 0.03, "optB88-vdW": 0.13, "RPBE": -0.07, "range": "0.20 eV, of values near zero (0.10 eV without RPBE)", "signs": "differ, but only by RPBE's"}, "rates": {"about": "By transition-state theory, at kT/h over the highest in free energy of the top and the two sides, with no tunnelling, diffusion or count of equivalent paths. Where two fragments meet, a constant is per site, and is to be multiplied by both coverages. The adsorbate's atoms vibrate harmonically on a rigid slab, with imaginary modes and those under 50 cm⁻¹ raised to that, which understates the entropy of what is loosely bound.", "°C": [200, 300, 400], "forward": {"rev-vdW-DF2_zero_point_change_to_the_top_eV": -0.17, "rev-vdW-DF2_prefactor_over_the_top_at_300_°C_per_s": "9.4e+12", "log10_rate_constant_per_s": {"rev-vdW-DF2": [4.3, 5.9, 7.0], "r²SCAN+rVV10": [4.2, 5.8, 6.9], "optB88-vdW": [3.9, 5.6, 6.8], "RPBE": [4.3, 5.9, 7.0], "range": [0.4, 0.3, 0.2], "range_without_RPBE": [0.4, 0.3, 0.2]}}, "backward": {"rev-vdW-DF2_zero_point_change_to_the_top_eV": 0.0, "rev-vdW-DF2_prefactor_over_the_top_at_300_°C_per_s": "5.8e+11", "log10_rate_constant_per_s": {"rev-vdW-DF2": [2.5, 4.1, 5.2], "r²SCAN+rVV10": [1.5, 3.3, 4.5], "optB88-vdW": [2.4, 4.0, 5.2], "RPBE": [0.6, 2.5, 3.9], "range": [1.9, 1.6, 1.3], "range_without_RPBE": [1.0, 0.8, 0.7]}}}, "in_rev-vdW-DF2": {"apart": {"CH3CHCHC*": "C to 1 Al and 2 Ir; C to 1 Ir (×2)", "CH3CCHC*": "C to 1 Ir (×2)", "H*": "H to 1 Ir"}, "along_the_path": {"before": {"eV_against_the_top_on_the_structures_mesh": -0.49, "parting_C4–H5_Å": 1.1, "bonded": "C to 2 Al and 1 Ir; C to 1 Al; C to 1 Ir"}, "top": {"eV_against_the_top_on_the_structures_mesh": 0.0, "parting_C4–H5_Å": 1.54, "bonded": "C to 2 Al and 1 Ir; C to 1 Al; C to 1 Al and 1 Ir; H to 1 Ir"}, "after": {"eV_against_the_top_on_the_structures_mesh": -0.32, "parting_C4–H5_Å": 2.35, "bonded": "C to 2 Al and 1 Ir; C to 1 Al; C to 1 Al and 1 Ir; H to 1 Ir"}}, "at_the_top": {"bonds_to_the_slab_Å": {"C1–Ir(s)": [2.0], "C1–Al(s)": [2.01, 2.22], "C2–Al(s)": [2.33], "C4–Ir(s)": [2.14], "C4–Al(s)": [2.48], "H5–Ir(s)": [1.68]}, "own_bonds_Å": {"C1–C2": 1.43, "C2–H3": 1.1, "C2–C4": 1.41, "C4–C6": 1.51, "C6–H7": 1.1, "C6–H8": 1.11, "C6–H9": 1.1}, "bader_charge_e": -1.3, "bader_charges_e": {"C1": -1.0, "C2": -0.14, "H3": 0.04, "C4": -0.24, "H5": -0.01, "C6": 0.02, "H7": 0.03, "H8": 0.01, "H9": 0.01}, "work_function_eV": {"clean": 5.22, "with_it": 4.56}, "d_band_centre_of_the_bonded_atoms_when_clean_eV": -1.69, "largest_move_of_a_slab_atom_Å": 0.29, "wavenumbers_cm-1": "848i 106 161 188 218 285 381 391 477 535 613 659 845 954 985 1055 1168 1218 1340 1354 1416 1420 1831 2869 2959 2981 3025", "structure_Å": "C1 0.00 0.00 1.20; C2 0.53 1.01 2.06; H3 -0.04 1.29 2.95; C4 1.71 1.75 1.82; H5 2.99 0.96 1.49; C6 2.11 2.79 2.84; H7 3.19 2.96 2.84; H8 1.63 3.76 2.59; H9 1.77 2.51 3.85; Al(s) 0.12 1.81 -0.09; Al(s) -1.59 -0.82 0.28; Ir(s) 1.10 -0.81 -0.25; Ir(s) 2.75 1.59 -0.05"}}, "run_times": ["a search for a fragment's poses with the learned potential PET-MAD (73 atoms): 271 s on 16 vCPUs (AMD EPYC).", "a search for a step's saddles with the learned potential PET-MAD (73 atoms): 767 s on 16 vCPUs (Intel Xeon).", "rev-vdW-DF2 search for a saddle and its ends in our DFT code, with the learned potential PET-MAD choosing the steps (73 atoms): 2,265 s on 16 vCPUs (Intel Xeon).", "rev-vdW-DF2 relaxation of a slab in our DFT code (64 atoms): 18 s on 16 vCPUs (AMD EPYC).", "rev-vdW-DF2 single point on a slab in our DFT code, with a search for lower electronic states, 3 runs (64 to 73 atoms): 18 to 241 s each on 16 vCPUs (AMD EPYC, Intel Xeon).", "r²SCAN+rVV10 single point on a slab in our DFT code, with a search for lower electronic states, 2 runs (64 to 73 atoms): 67 to 86 s each on 16 vCPUs (AMD EPYC).", "optB88-vdW single point on a slab in our DFT code, with a search for lower electronic states, 2 runs (64 to 73 atoms): 24 to 45 s each on 16 vCPUs (AMD EPYC, Intel Xeon).", "RPBE single point on a slab in our DFT code, with a search for lower electronic states, 2 runs (64 to 73 atoms): 18 to 51 s each on 16 vCPUs (AMD EPYC, Intel Xeon).", "searches for saddles and their ends with a learned potential, and not DFT (73 atoms): 18 s on one shared H100.", "rev-vdW-DF2 force constants of an adsorbate by finite differences in our DFT code, 2 runs (73 atoms): 243 to 284 s each on 16 vCPUs (AMD EPYC)."]}